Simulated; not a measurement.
{"material": "amorphous Zr₇₆Fe₂₄", "nominal_atomic_percent": {"Fe": 24.0, "Zr": 76.0}, "how_its_cells_were_made": "The learned potential PET-OMat-S 1.0 cooled 6 melts of about 100 atoms (starting temperature 1700 to 1900 K) at 13 to 15 K/ps, with its pressure corrected to DFT's, to 45% of their starting temperature, and then to 300 K in a few ps. VASP, in r²SCAN at one k-point, with collinear spin from a ferromagnetic start, then relaxed each glass's atoms and volume at 0 K. So fast a quench leaves more disorder than a real glass has, and the composition may really crystallise or unmix.", "cell": "Number 6 of 6. One cell's values scatter about the glass's.", "atoms_in_the_cell": {"Fe": 24, "Zr": 76}, "structure": {"method": "A learned potential's quench, relaxed in r²SCAN by VASP.", "cubic_cell_side_angstrom": 12.656, "positions_angstrom": {"Fe": [[8.03, 4.47, 2.04], [1.72, 2.49, 3.39], [12.4, 11.28, 3.17], [8.65, 10.6, 12.16], [4.71, 5.76, 5.72], [12.16, 5.86, 9.55], [3.55, 10.6, 12.32], [12.28, 6.81, 5.57], [12.33, 10.4, 8.45], [2.8, 9.4, 5.43], [8.93, 7.73, 7.67], [2.04, 8.37, 11.7], [2.76, 5.13, 0.23], [4.46, 6.34, 11.46], [8.08, 11.42, 9.83], [0.62, 6.65, 3.45], [9.16, 0.9, 3.36], [10.75, 7.39, 0.33], [10.81, 9.7, 0.25], [6.74, 7.49, 1.82], [9.7, 3.24, 11.04], [9.18, 0.28, 5.71], [5.95, 1.44, 12.21], [0.86, 12.43, 11.63]], "Zr": [[1.39, 0.78, 1.33], [8.68, 0.8, 11.56], [11.73, 1.58, 11.81], [4.4, 0.94, 6.82], [6.75, 12.54, 4.15], [0.02, 4.32, 4.63], [0.83, 6.91, 0.89], [0.76, 5.08, 7.55], [1.95, 6.0, 10.51], [11.57, 4.97, 11.93], [3.88, 7.91, 0.78], [0.92, 10.36, 0.55], [9.08, 3.52, 4.13], [7.76, 11.98, 1.44], [4.22, 8.55, 10.27], [4.58, 11.29, 8.9], [6.73, 8.42, 12.19], [4.92, 7.6, 4.01], [3.31, 3.8, 5.88], [6.82, 2.22, 1.97], [5.66, 5.33, 1.0], [4.58, 11.01, 5.12], [10.8, 5.78, 2.56], [0.54, 3.77, 1.6], [3.98, 1.53, 3.79], [8.67, 6.07, 0.19], [1.19, 1.82, 6.08], [8.81, 8.88, 1.93], [7.82, 6.39, 3.73], [9.96, 7.86, 5.13], [11.83, 8.78, 2.66], [2.35, 9.19, 2.99], [11.52, 3.28, 9.16], [6.21, 1.21, 9.52], [10.11, 5.22, 6.69], [6.98, 6.4, 6.69], [6.56, 6.27, 9.97], [10.69, 2.31, 6.36], [1.72, 8.2, 8.25], [4.48, 3.81, 10.81], [5.71, 9.89, 2.24], [9.56, 5.84, 9.71], [4.24, 12.28, 1.49], [6.98, 9.18, 8.83], [2.32, 6.94, 5.53], [10.88, 12.15, 1.22], [11.2, 11.34, 10.8], [2.94, 5.15, 2.97], [0.59, 0.59, 9.08], [1.76, 10.56, 10.26], [5.9, 11.35, 11.61], [7.09, 11.89, 7.21], [1.73, 12.04, 4.14], [4.62, 8.7, 7.01], [12.33, 8.21, 10.92], [7.36, 3.63, 11.67], [1.44, 3.03, 11.22], [2.91, 2.79, 8.66], [9.84, 2.8, 1.2], [3.79, 2.75, 0.95], [11.91, 12.2, 6.26], [7.34, 9.41, 5.14], [8.49, 3.2, 8.7], [5.71, 3.85, 7.91], [7.22, 2.12, 6.1], [5.75, 4.12, 4.1], [11.43, 7.75, 7.93], [11.84, 1.37, 3.6], [9.83, 0.52, 8.67], [9.72, 10.25, 7.45], [9.93, 11.0, 4.13], [3.99, 6.01, 8.25], [2.06, 11.3, 7.14], [0.19, 9.45, 5.49], [3.37, 0.56, 11.13], [9.41, 8.75, 10.56]]}}, "density": {"method": "The volume that VASP's r²SCAN gave after the learned potential's quench.", "known_error": "Against 31 measured amorphous metals it was 3% high on average, and its root-mean-square error in a change was 9%.", "g_per_cm3": 6.78}}